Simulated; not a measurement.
{"formula": "InAlF4", "space_group": "P4/mmm", "property": "orbital make-up of the electronic states", "method": {"name": "r²SCAN, with Löwdin's projections of the states", "program": "our DFT code", "known_error": "In our tests on 61 crystals, our DFT code and VASP agreed within 0.05 eV on a centre and 1 point on a share nine times in ten, but another choice of orbitals often changes a share by 10 to 60% of itself, and typically moves a centre by 0.1 eV, or by 0.3 for an early metal's d and 0.7 for a metal's p."}, "notes": ["Our DFT code projects the states on free atoms' orbitals, made orthogonal by Löwdin's method, and our own script averages over energy, so counts and shares are approximate.", "A shell's centre is the mean energy of the middle 80% of its filled states, over all its element's atoms, and its marks are the means around their 10% and 90% points. Its count includes its share of the bonds, so a formally empty shell has one too.", "What a shell has below the lowest energy that is counted, as in the 2s bands of N, O and F, is left out, so its count can be short.", "Energies are from the valence-band top, and states are counted down to −12 eV, or −17 for In 5s. A shell may have gaps between its marks, so its centre is a mean and needn't be a level. Weight in a distant band can pull a mark far out, and the centre too.", "The shares of the highest filled and the lowest empty state are means over any states that are degenerate with them. Those within 0.3 eV can differ, since a flatter band nearby can outweigh that state.", "The rest of the states lies in shells that aren't named, such as most elements' outer s, or in no orbital, as between the atoms.", "These states are calculated without spin–orbit coupling, which would split In 5p.", "The remaining notes are on the crystal's structure and ground state.", "The gap of a halide in r²SCAN is typically 25 to 35% too narrow, by our tests."], "caution": "The crystal's structure or ground state is in some doubt; see the notes after the results.", "structure": {"cell": {"a": 3.636, "c": 6.336}, "sites": [["In", "1a", 0, 0, 0], ["Al", "1d", 0.5, 0.5, 0.5], ["F", "2e", 0, 0.5, 0.5], ["F", "2h", 0.5, 0.5, 0.2197]], "relaxed_in": "r²SCAN", "starting_structure": "a calculated one from the Alexandria database"}, "values": {"filled_shells": {"In 5s": {"electrons_per_atom": 1.8, "centre_eV": -1.18, "lower_mark_eV": -4.8, "upper_mark_eV": -0.1}, "In 5p": {"electrons_per_atom": 0.5, "centre_eV": -3.72, "lower_mark_eV": -5.3, "upper_mark_eV": -0.6}, "Al 3p": {"electrons_per_atom": 0.5, "centre_eV": -5.76, "lower_mark_eV": -7.4, "upper_mark_eV": -3.5}, "F 2p": {"electrons_per_atom": 5.7, "centre_eV": -4.18, "lower_mark_eV": -6.6, "upper_mark_eV": -2.8}}, "shares_within_0.3_eV_of_the_valence_band_top_percent": {"In 5s": 75, "F 2p": 21, "In 5p": 3, "the rest": 1}, "shares_within_0.3_eV_of_the_conduction_band_bottom_percent": {"In 5p": 82, "F 2p": 6, "In 5s": 1, "Al 3p": 1, "the rest": 10}, "shares_of_the_highest_filled_state_percent": {"In 5s": 99, "F 2p": 1}, "shares_of_the_lowest_empty_state_percent": {"In 5p": 84, "F 2p": 5, "the rest": 11}}, "ground_state": {"method": "r²SCAN", "program": "our DFT code", "energy_above_hull_meV_per_atom": 43, "magnetic_order": "none"}, "notes_on_the_results": {"notes": ["The remaining notes are on the crystal's structure and ground state.", "Another structure of this formula, one built by analogy with a form of TlAlF₄, in space group Imma, lies 22 meV per atom below the crystal."]}, "run_times": {"this_property": ["Our DFT code, r²SCAN single point with density of states (6 atoms, 196 k-points, 2,025-point k-mesh for the density of states): 11 s on 4 vCPUs (AMD EPYC)."]}}